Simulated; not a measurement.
{"series": "Defects on P's site in InP, at a charge of +2, as scatterers of heat", "what_changes": "the guest", "about": "These values are gathered from the members' own records, and the series may have further members that aren't given here. A pair of members is compared in the methods that have both. The methods disagree on it if two put it in opposite orders, each by more than any stated margin, and it's otherwise too close to tell if one is within that margin. Signs are counted likewise. A percentage is null where the mean size is within the margin. Agreement between methods doesn't show that they're right.", "quantities": [{"quantity": "the thermal resistivity that 1e20 defects per cm³ add at 300 K, in m K/kW", "methods_and_checks": ["Each value is from VASP's force constants in that method, our T-matrix for one defect, and phono3py's Boltzmann equation, with our own sum over the three lowest branches. HSE06 and PBEsol take part of their force constants from r²SCAN, so the three aren't independent. Scattering by free carriers is left out, and for dopants that give them the measured added resistivity is typically four times r²SCAN's. For other impurities r²SCAN's is typically off by a factor of 1.6, either way. Both missed our pass mark of 1.5. Defects nearly always lower the conductivity, so the tally of signs says little here."], "members": [{"member": "H", "note": "In r²SCAN the guest has moved 0.9 Å off the site of the P that it replaces, so it isn't a plain substitution.", "r²SCAN": 49.4, "HSE06": 46.6, "PBEsol": 55.2}, {"member": "F", "note": "It's rough in every method, for a reason that its own record gives. In r²SCAN the guest has moved 0.7 Å off the site of the P that it replaces, so it isn't a plain substitution.", "r²SCAN": 58.3, "HSE06": 51.3, "PBEsol": 65.7}, {"member": "Cl", "r²SCAN": 32.5, "HSE06": 34.1, "PBEsol": 32.2}, {"member": "I", "r²SCAN": 37.1, "HSE06": 35.7, "PBEsol": 38.7}], "agreement": {"all methods": {"on_each_member's_sign": {"agree": 4, "disagree": 0}, "on_each_pair's_order": {"agree": 6, "disagree": 0}}, "HSE06 against r²SCAN": {"on_each_member's_sign": {"agree": 4, "disagree": 0}, "on_each_pair's_order": {"agree": 6, "disagree": 0}, "mean_difference": -2.4, "mean_absolute_difference_as_percent_of_the_mean_size": 7.2, "mean_absolute_difference_in_changes_between_members_as_percent_of_their_mean_size": 30.3}, "PBEsol against r²SCAN": {"on_each_member's_sign": {"agree": 4, "disagree": 0}, "on_each_pair's_order": {"agree": 6, "disagree": 0}, "mean_difference": 3.63, "mean_absolute_difference_as_percent_of_the_mean_size": 8.5, "mean_absolute_difference_in_changes_between_members_as_percent_of_their_mean_size": 30.4}}}, {"quantity": "the fall in the conductivity, as a mean over directions, at 300 K with 1e20 defects per cm³, in per cent", "methods_and_checks": ["Each value is from VASP's force constants in that method, our T-matrix for one defect, and phono3py's Boltzmann equation, with our own sum over the three lowest branches. HSE06 and PBEsol take part of their force constants from r²SCAN, so the three aren't independent. Scattering by free carriers is left out, and for dopants that give them the measured added resistivity is typically four times r²SCAN's. For other impurities r²SCAN's is typically off by a factor of 1.6, either way. Both missed our pass mark of 1.5. Defects nearly always lower the conductivity, so the tally of signs says little here."], "members": [{"member": "H", "note": "In r²SCAN the guest has moved 0.9 Å off the site of the P that it replaces, so it isn't a plain substitution.", "r²SCAN": 75.8, "HSE06": 76.6, "PBEsol": 74.3}, {"member": "F", "note": "It's rough in every method, for a reason that its own record gives. In r²SCAN the guest has moved 0.7 Å off the site of the P that it replaces, so it isn't a plain substitution.", "r²SCAN": 78.7, "HSE06": 78.3, "PBEsol": 77.5}, {"member": "Cl", "r²SCAN": 67.3, "HSE06": 70.5, "PBEsol": 62.8}, {"member": "I", "r²SCAN": 70.2, "HSE06": 71.4, "PBEsol": 67.0}], "agreement": {"margin": 1.0, "all methods": {"on_each_member's_sign": {"agree": 4, "disagree": 0}, "on_each_pair's_order": {"agree": 5, "disagree": 0, "too_close_to_tell": 1}}, "HSE06 against r²SCAN": {"on_each_member's_sign": {"agree": 4, "disagree": 0}, "on_each_pair's_order": {"agree": 5, "disagree": 0, "too_close_to_tell": 1}, "mean_difference": 1.2, "mean_absolute_difference_as_percent_of_the_mean_size": 1.9, "mean_absolute_difference_in_changes_between_members_as_percent_of_their_mean_size": 28.1}, "PBEsol against r²SCAN": {"on_each_member's_sign": {"agree": 4, "disagree": 0}, "on_each_pair's_order": {"agree": 6, "disagree": 0}, "mean_difference": -2.6, "mean_absolute_difference_as_percent_of_the_mean_size": 3.6, "mean_absolute_difference_in_changes_between_members_as_percent_of_their_mean_size": 29.1}}}, {"quantity": "the guest's mean stiffness against being moved alone, as a change in per cent from that of the atom that it replaces", "methods_and_checks": ["Each value is from VASP's force constants in that method, our T-matrix for one defect, and phono3py's Boltzmann equation, with our own sum over the three lowest branches. HSE06 and PBEsol take part of their force constants from r²SCAN, so the three aren't independent. Scattering by free carriers is left out, and for dopants that give them the measured added resistivity is typically four times r²SCAN's. For other impurities r²SCAN's is typically off by a factor of 1.6, either way. Both missed our pass mark of 1.5."], "members": [{"member": "H", "note": "In r²SCAN the guest has moved 0.9 Å off the site of the P that it replaces, so it isn't a plain substitution.", "r²SCAN": -84.0, "HSE06": -85.0, "PBEsol": -84.0}, {"member": "F", "note": "It's rough in every method, for a reason that its own record gives. In r²SCAN the guest has moved 0.7 Å off the site of the P that it replaces, so it isn't a plain substitution.", "r²SCAN": -71.0, "HSE06": -72.0, "PBEsol": -71.0}, {"member": "Cl", "r²SCAN": -82.0, "HSE06": -83.0, "PBEsol": -82.0}, {"member": "I", "r²SCAN": -64.0, "HSE06": -65.0, "PBEsol": -65.0}], "agreement": {"margin": 2.0, "all methods": {"on_each_member's_sign": {"agree": 4, "disagree": 0}, "on_each_pair's_order": {"agree": 5, "disagree": 0, "too_close_to_tell": 1}}, "HSE06 against r²SCAN": {"on_each_member's_sign": {"agree": 4, "disagree": 0}, "on_each_pair's_order": {"agree": 5, "disagree": 0, "too_close_to_tell": 1}, "mean_difference": -1.0, "mean_absolute_difference_as_percent_of_the_mean_size": 1.3, "mean_absolute_difference_in_changes_between_members_as_percent_of_their_mean_size": 0.0}, "PBEsol against r²SCAN": {"on_each_member's_sign": {"agree": 4, "disagree": 0}, "on_each_pair's_order": {"agree": 5, "disagree": 0, "too_close_to_tell": 1}, "mean_difference": -0.25, "mean_absolute_difference_as_percent_of_the_mean_size": 0.3, "mean_absolute_difference_in_changes_between_members_as_percent_of_their_mean_size": 4.2}}}]}